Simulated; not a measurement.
{"formula": "Na3PaU2N6", "space_group": "C2/m", "property": "effective masses", "method": {"name": "r²SCAN without spin–orbit coupling or phonons, as the bare bands' conductivity masses, averaged over each edge's carriers at 300 K", "program": "The DFT code and BoltzTraP2 26.3.1"}, "notes": ["A carrier's mass is the harmonic mean over directions.", "The distance to the next band is the least at one k-point, among the states within 0.1 eV of the edge.", "The moments are held in their order, which a real crystal may have lost at 300 K. Another order, even of nearly the same energy, can halve or double a heavy mass.", "Values are capped at 50 mₑ. A heavier mass is only rough, and the interpolation's noise can make it far too light.", "In reality an actinide's 5f bands are much changed by spin–orbit coupling and by correlation, which are left out, so the figures for any edge that is made of them are only a rough guide.", "Coordinates of k are in the reciprocal axes of the conventional cell.", "The remaining notes are on the crystal's structure and ground state.", "Few compounds of Pa have been made, so a missing competing phase is likelier than usual.", "A partly filled 5f shell has several states in r²SCAN, and a calculation can end in one that is up to 0.1 eV per atom above the lowest, with another gap and another ranking of the magnetic orders. In our tests against measurement, r²SCAN bound U₂N₃ too strongly, by 0.12 to 0.15 eV per atom, though it had UN's formation energy right.", "The ground state's moments on uranium are the spins alone, without the orbital moments that spin–orbit coupling brings. The real moments on uranium, and their order, may be quite different, or they may vanish.", "r²SCAN puts the filled 5f levels of uranium too high and the empty ones too low, so the real gap may be much wider than r²SCAN's.", "The ground state's two gaps alone don't show whether spin–orbit coupling has inverted the bands.", "With spin–orbit coupling a gap in r²SCAN is usually too narrow, unless the bands are inverted, so it needn't be nearer the real one than the gap without.", "r²SCAN can choose the wrong magnetic order, or give one to a crystal that really has none."], "caution": "Some of these results are doubtful; see the notes after them.", "values": {"electron_mass_mₑ": 6.4, "electron_masses_by_direction_mₑ": {"along b": 4.3, "along a": 4.5, "normal to the ab plane": 49}, "electron_density_of_states_mass_mₑ": 11, "effective_density_of_conduction_states_at_300_K_per_cm3": 9e+20, "conduction_bottom_at": "Γ", "distance_to_the_next_conduction_band_of_its_spin_eV": 0.0, "hole_mass_mₑ": 20, "hole_masses_by_direction_mₑ": {"along c": 7.2, "along b": "over 50", "normal to the bc plane": "over 50"}, "hole_density_of_states_mass_mₑ": 22, "effective_density_of_valence_states_at_300_K_per_cm3": 2.6e+21, "valence_top_at": "zone-boundary point k = (0, 1, 0)", "distance_to_the_next_valence_band_of_its_spin_eV": 1.09}, "structure": {"cell": {"a": 6.127, "b": 10.613, "c": 5.984, "beta": 109.94}, "sites": [["Na", "2a", 0, 0, 0], ["Na", "4g", 0, 0.3299, 0], ["Pa", "2d", 0, 0.5, 0.5], ["U", "4h", 0, 0.1666, 0.5], ["N", "4i", 0.2245, 0, 0.6834], ["N", "8j", 0.2292, 0.3318, 0.683]], "relaxed_in": "r²SCAN", "starting_structure": "a calculated one from the Alexandria database"}, "ground_state": {"method": "r²SCAN", "program": "dft", "energy_above_hull_meV_per_atom": 0, "magnetic_order": "antiferromagnetic"}, "notes_on_the_results": {"notes": ["Holes, whose edge lies at the zone-boundary point k = (0, 1, 0): 7.15 mₑ along c, 130 along b and 170 normal to the bc plane, with a harmonic mean of 19.6. Their density-of-states mass, with all bands and valleys, is 22.3 mₑ. At the edge's own wavevector, the next band of its spin lies 1.37 eV lower. Among the states within 0.1 eV of the edge, that vertical distance falls to about 1.09 eV.", "HSE06 puts the valence top at zone-boundary point k = (0.5, 0.5, 0), so the holes' masses may differ from these.", "The gap of these bands, 1.10 eV, is well under HSE06's, 3.00, so their edges may be other states than the real ones, or have other shapes."], "on_the_method": {"known_error": "We have no test on magnets or on bands as narrow as its electrons' and holes', whose masses depend strongly on the functional, and whose real carriers often hop as small polarons."}}, "run_times": {"this_property": ["r²SCAN single point with band energies, 5 runs (12 atoms, 252 k-points, spin-polarised): from 39 s (bands at 94 k-points) to 80 s (bands at 320 k-points) on 16 vCPUs (Intel Xeon), summing to 4.7 min.", "BoltzTraP2, band interpolation and Boltzmann transport (12 atoms, 12 bands, 398 irreducible k-points): 10 s on 4 vCPUs (AMD EPYC).", "Together these used 76 vCPU-minutes."]}}